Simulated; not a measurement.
{"material": "TiSb₂ on AlGaN₂(000-1)", "family": "contacts to nitride semiconductors", "design": {"semiconductor": "AlGaN2", "face": "(000-1)", "contact": "TiSb2"}, "name": "TiSb₂ on AlGaN₂(000-1)", "semiconductor": "AlGaN2", "semiconductor_face": "(000-1)", "contact": "TiSb2", "contact_structure": "relaxed from COD 8100156", "contact_space_group": "I4/mcm", "spin": "none, so any magnetic order is left out", "terminating_element": null, "segregated_element": null, "method": "Periodic cells of alternating semiconductor and contact, each with two interfaces and its own orientation of the contact, which takes the strain. The learned potential PET-MAD chose each cell's endings and arrangement. Our DFT code then relaxed all but the semiconductor's middle in r²SCAN (PAW, 480 eV). A barrier joins r²SCAN's Fermi level to the bulk's HSE06 band edges through the electrostatic potential in that middle, with spin–orbit coupling in the valence edge. It is the named face's, and the interface energy is the mean of that face's and the opposite one's. The interface energy is against the bulk semiconductor and the strained contact, whose strain energy is the learned potential's, at the chemical potentials given, which are in the middle of any range that is left free, and against the pure element for any added atoms. That with no reservoir has each cell at the potentials that favour it least, of those that the two crystals allow with the difference between the two mixed elements held as given. A relaxation has settled once its forces are under 0.12 eV/Å and the next step promises under 0.03 eV, or once they are under 0.35 eV/Å and two steps have gained under 0.03 eV.", "check_against_measurements": {"summary": "This method failed its comparison with measurements on such contacts. Against published electron barriers of 13 contacts on GaN and AlN, it was 1.16 eV off (root mean square), though studies of n-type and p-type layers differ by more than that among themselves. Within one study, the difference between two contacts was 1.00 eV off, which is worse than the 0.42 eV of predicting none. AlGaN₂, BN, most compounds and interface energies are unchecked. That comparison came before the search was made to favour stoichiometric faces, and a rerun of most of its cases was still worse than predicting none. The calculated gaps of GaN and AlN are 3.15 and 5.61 eV, against a measured 3.43 (Liu et al., MRS Proceedings) and 6.02 (Physical Review B 82, 075208, 2010). So these values are this method's, and aren't known to be a real contact's.", "properties": {}}, "notes": ["across this face the ordered alloy is a stack of pure planes, and each face is tried with only three of its four endings, so which parent compound's layer the contact meets, and a surplus of up to a plane, needn't be a preference", "on this polar face the barrier is rough, as the potential's slope in the semiconductor's middle is followed in a straight line to the face", "every interface is clean and at 0 K; the search lets the outer 3 to 4 Å of each crystal mix, which for a reactive metal can take up most or all of the contact, as that may be only 11 Å thick", "the search is short and can miss the lowest arrangement, and the barriers have no image lowering or band bending", "the k-mesh is shifted to leave out the zone's centre, so states at a band's very edge aren't sampled; a negative barrier means that the Fermi level lies in the band, and its size is rough", "VASP supplied the band edges' small steps from the k-mesh to the true extrema, and the spin–orbit shift", "the two mixed elements' chemical potentials differ as the energies of formation of AlN and GaN do, or as nearly as the contact allows", "in choosing the cells, any more or less N than a stoichiometric face has was priced at whichever end of the semiconductor's range of chemical potentials favours it least", "AlGaN₂ is an ordered crystal, which stands for the alloy with equal parts", "the search could add or remove outer atoms, so the element that meets the contact needn't be the one that usually ends this face"], "electron_barrier_eV": 1.37, "hole_barrier_eV": 2.81, "hse06_band_gap_eV": 4.18, "interface_energy_J_per_m2": 0.72, "interface_energy_with_no_reservoir_J_per_m2": 1.6, "values_are": "means over the cells", "cells_without_a_result": 0, "barrier_standard_error_eV": 0.31, "barrier_standard_error_is": "from these cells' scatter", "chemical_potentials_against_the_elements_eV": {"Al": -2.6, "Ga": -0.65, "N": -0.65, "Ti": -0.63, "Sb": -0.32}, "cells": [{"contact_face": "(110)", "contact_strains_percent": [-0.4, -6.1], "area_angstrom2": 25.7, "formula": "Al12Ga12N26Sb12Ti10", "electron_barrier_eV": 1.06, "hole_barrier_eV": 3.12, "interface_energy_J_per_m2": 0.19, "rough_electron_barrier_at_the_opposite_face_eV": 1.17, "k_mesh": [6, 6, 1], "largest_force_eV_per_angstrom": 0.065, "relaxation_settled": true, "thickest_mixed_layer_angstrom": 0.1, "contact_atoms": 22, "contact_atoms_over_3.6_angstrom_from_the_semiconductors": 15, "structure_from_the_learned_potential": {"lattice_angstrom": [[4.718, 2.724, 0.0], [-4.718, 2.724, 0.0], [-1.605, -0.925, 38.135]], "species": ["Sb", "Sb", "Sb", "Ti", "Ti", "N", "N", "Ti", "Ga", "Ga", "N", "N", "N", "Ga", "Al", "Al", "Al", "N", "N", "N", "Ga", "Ga", "Ga", "N", "N", "N", "Al", "Al", "Al", "N", "N", "N", "Ga", "Ga", "Ga", "N", "N", "N", "Al", "Al", "Al", "N", "N", "N", "Ga", "Ga", "Ga", "N", "N", "N", "Al", "Al", "Al", "N", "N", "N", "Ti", "Ti", "Ti", "Sb", "Sb", "Sb", "Sb", "Ti", "Ti", "Sb", "Sb", "Sb", "Sb", "Ti", "Ti", "Sb"], "cartesian_positions_angstrom": [[1.488, 0.99, -13.589], [0.035, 3.512, -13.589], [3.068, 3.585, -11.927], [-3.944, 2.407, -11.148], [-1.453, 3.542, -11.144], [-3.09, 3.603, -9.862], [0.005, 3.685, -9.859], [1.633, 2.757, -9.737], [-0.088, 3.693, -7.861], [-3.136, 3.522, -7.863], [1.547, 2.707, -7.403], [-1.562, 2.706, -7.224], [-0.011, 5.465, -7.225], [-1.443, 0.982, -8.102], [-1.57, 2.712, -5.338], [-0.008, 0.006, -5.339], [1.579, 2.726, -5.429], [-3.144, 3.642, -4.83], [-1.587, 0.898, -4.814], [0.011, 3.626, -4.83], [-3.145, 3.632, -2.846], [-1.573, 0.908, -2.846], [0.0, 3.632, -2.846], [-1.573, 2.724, -2.178], [0.0, 0.0, -2.178], [1.573, 2.724, -2.178], [-1.573, 2.724, -0.286], [0.0, 0.0, -0.286], [1.573, 2.724, -0.286], [-3.145, 3.632, 0.286], [-1.573, 0.908, 0.286], [0.0, 3.632, 0.286], [-3.145, 3.632, 2.252], [-1.573, 0.908, 2.252], [0.0, 3.632, 2.252], [-1.573, 2.724, 2.919], [0.0, 0.0, 2.919], [1.573, 2.724, 2.919], [-1.572, 2.724, 4.805], [0.002, 0.0, 4.805], [1.574, 2.725, 4.795], [-3.145, 3.638, 5.396], [-1.576, 0.905, 5.395], [0.004, 3.629, 5.396], [3.13, 3.625, 7.338], [0.015, 3.626, 7.34], [1.573, 0.927, 7.339], [-0.0, 0.003, 8.003], [-1.572, 2.725, 8.003], [1.571, 2.726, 8.086], [-0.001, 0.006, 9.848], [-1.569, 2.722, 9.848], [1.569, 2.723, 9.993], [-0.033, 3.661, 10.521], [-3.138, 3.591, 10.522], [-1.543, 0.926, 10.523], [-0.796, 4.03, 12.432], [-3.201, 2.75, 12.434], [-0.912, 1.293, 12.473], [1.5, 2.687, 13.427], [-1.633, 2.659, 14.875], [4.628, 2.709, 14.877], [1.498, 2.686, 16.362], [-3.221, 2.684, 17.279], [-0.862, 4.047, 17.279], [-0.86, 1.323, 18.255], [0.775, 3.937, 19.713], [2.225, 1.426, 19.716], [-0.864, 1.318, 21.2], [-0.858, 4.041, 22.138], [-3.221, 2.686, 22.14], [1.514, 2.69, 23.096]]}, "structure_relaxed_in_r2scan": {"lattice_angstrom": [[4.718, 2.724, 0.0], [-4.718, 2.724, 0.0], [-1.558, -0.891, 38.038]], "species": ["Sb", "Sb", "Sb", "Ti", "Ti", "N", "N", "Ti", "Ga", "Ga", "N", "N", "N", "Ga", "Al", "Al", "Al", "N", "N", "N", "Ga", "Ga", "Ga", "N", "N", "N", "Al", "Al", "Al", "N", "N", "N", "Ga", "Ga", "Ga", "N", "N", "N", "Al", "Al", "Al", "N", "N", "N", "Ga", "Ga", "Ga", "N", "N", "N", "Al", "Al", "Al", "N", "N", "N", "Ti", "Ti", "Ti", "Sb", "Sb", "Sb", "Sb", "Ti", "Ti", "Sb", "Sb", "Sb", "Sb", "Ti", "Ti", "Sb"], "cartesian_positions_angstrom": [[1.523, 1.018, -13.573], [0.044, 3.519, -13.572], [3.128, 3.618, -11.878], [-3.906, 2.39, -11.127], [-1.451, 3.587, -11.116], [-3.054, 3.601, -9.852], [0.019, 3.732, -9.848], [1.642, 2.765, -9.727], [-0.1, 3.692, -7.888], [-3.144, 3.515, -7.892], [1.53, 2.698, -7.401], [-1.57, 2.714, -7.217], [-0.007, 5.455, -7.217], [-1.449, 0.979, -8.094], [-1.571, 2.715, -5.349], [-0.008, 0.006, -5.349], [1.574, 2.724, -5.448], [-3.145, 3.644, -4.811], [-1.589, 0.899, -4.804], [0.012, 3.626, -4.811], [-3.145, 3.632, -2.846], [-1.573, 0.908, -2.846], [0.0, 3.632, -2.846], [-1.573, 2.724, -2.178], [0.0, 0.0, -2.178], [1.573, 2.724, -2.178], [-1.573, 2.724, -0.286], [0.0, 0.0, -0.286], [1.573, 2.724, -0.286], [-3.145, 3.632, 0.286], [-1.573, 0.908, 0.286], [0.0, 3.632, 0.286], [-3.145, 3.632, 2.252], [-1.573, 0.908, 2.252], [0.0, 3.632, 2.252], [-1.573, 2.724, 2.919], [0.0, 0.0, 2.919], [1.573, 2.724, 2.919], [-1.578, 2.721, 4.814], [-0.005, -0.003, 4.814], [1.568, 2.721, 4.807], [-3.151, 3.633, 5.388], [-1.582, 0.903, 5.389], [-0.002, 3.627, 5.389], [3.124, 3.619, 7.349], [0.001, 3.619, 7.35], [1.562, 0.915, 7.349], [-0.011, -0.006, 7.993], [-1.584, 2.718, 7.993], [1.562, 2.718, 8.053], [-0.013, -0.009, 9.87], [-1.589, 2.716, 9.87], [1.557, 2.715, 9.978], [-0.042, 3.639, 10.493], [-3.16, 3.593, 10.497], [-1.562, 0.914, 10.493], [-0.751, 4.042, 12.404], [-3.165, 2.779, 12.415], [-0.864, 1.317, 12.4], [1.547, 2.715, 13.367], [-1.575, 2.673, 14.802], [4.671, 2.749, 14.802], [1.538, 2.706, 16.279], [-3.181, 2.703, 17.23], [-0.823, 4.069, 17.225], [-0.818, 1.344, 18.201], [0.808, 3.954, 19.653], [2.267, 1.457, 19.65], [-0.816, 1.349, 21.149], [-0.795, 4.073, 22.093], [-3.166, 2.73, 22.078], [1.58, 2.73, 23.081]]}}, {"contact_face": "(101)", "contact_strains_percent": [3.3, -2.1], "area_angstrom2": 60.0, "formula": "Al28Ga28N59Sb27Ti17", "electron_barrier_eV": 1.69, "hole_barrier_eV": 2.5, "interface_energy_J_per_m2": 1.25, "rough_electron_barrier_at_the_opposite_face_eV": 1.54, "k_mesh": [6, 2, 1], "largest_force_eV_per_angstrom": 0.101, "relaxation_settled": true, "thickest_mixed_layer_angstrom": 0.0, "contact_atoms": 44, "contact_atoms_over_3.6_angstrom_from_the_semiconductors": 27, "structure_from_the_learned_potential": {"lattice_angstrom": [[4.718, 2.724, 0.0], [-7.864, 8.172, 0.0], [-0.089, -4.081, 37.415]], "species": ["Sb", "Sb", "Ti", "Ti", "Sb", "Sb", "Sb", "Sb", "Ti", "Ti", "Sb", "N", "N", "N", "Ti", "Ga", "Ga", "Ga", "Ga", "N", "N", "N", "N", "N", "Ga", "N", "N", "Ga", "Ga", "Al", "Al", "Al", "Al", "Al", "Al", "Al", "N", "N", "N", "N", "N", "N", "N", "Ga", "Ga", "Ga", "Ga", "Ga", "Ga", "Ga", "N", "N", "N", "N", "N", "N", "N", "Al", "Al", "Al", "Al", "Al", "Al", "Al", "N", "N", "N", "N", "N", "N", "N", "Ga", "Ga", "Ga", "Ga", "Ga", "Ga", "Ga", "N", "N", "N", "N", "N", "N", "N", "Al", "Al", "Al", "Al", "Al", "Al", "Al", "N", "N", "N", "N", "N", "N", "N", "Ga", "Ga", "Ga", "Ga", "Ga", "Ga", "Ga", "N", "N", "N", "N", "N", "N", "N", "Al", "Al", "Al", "Al", "Al", "Al", "Al", "N", "N", "N", "N", "N", "N", "N", "Ti", "Ti", "Ti", "Sb", "Sb", "Ti", "Sb", "Sb", "Sb", "Sb", "Ti", "Ti", "Sb", "Sb", "Sb", "Sb", "Ti", "Ti", "Sb", "Sb", "Sb", "Sb", "Ti", "Ti", "Sb", "Sb", "Sb", "Sb", "Ti", "Ti", "Sb", "Sb"], "cartesian_positions_angstrom": [[2.572, 3.822, -13.66], [-3.941, 6.505, -13.33], [-2.156, 4.011, -13.298], [-3.909, 9.485, -13.2], [-6.762, 9.018, -12.827], [-0.103, 5.891, -12.838], [-0.095, 3.154, -11.146], [-1.864, 6.925, -10.669], [-5.898, 6.964, -11.133], [2.135, 4.781, -10.849], [-4.072, 9.714, -10.414], [3.064, 3.496, -9.877], [-3.155, 3.505, -9.788], [-4.742, 6.361, -9.84], [-3.819, 4.925, -10.79], [3.152, 3.649, -7.981], [-3.144, 3.621, -7.894], [-3.136, 9.087, -7.964], [-4.714, 6.352, -7.925], [-3.137, 5.451, -7.284], [-1.583, 8.184, -7.283], [-0.022, 5.42, -7.324], [1.566, 2.749, -7.308], [-4.681, 8.156, -7.242], [-0.016, 3.62, -8.036], [-1.55, 2.719, -7.294], [4.712, 2.733, -7.274], [-6.26, 9.077, -7.631], [-1.577, 6.366, -7.99], [-4.69, 8.155, -5.334], [-3.136, 5.444, -5.38], [-1.568, 8.166, -5.376], [-1.564, 2.726, -5.385], [-0.01, 5.441, -5.394], [-0.013, -0.007, -5.351], [1.565, 2.755, -5.364], [-6.286, 9.086, -4.856], [-4.714, 6.345, -4.816], [-3.134, 9.081, -4.812], [-3.148, 3.621, -4.842], [-1.57, 6.354, -4.824], [3.145, 3.633, -4.826], [-0.004, 3.634, -4.821], [-6.291, 9.08, -2.846], [-4.718, 6.356, -2.846], [-3.145, 9.08, -2.846], [-3.145, 3.632, -2.846], [-1.573, 6.356, -2.846], [3.145, 3.632, -2.846], [0.0, 3.632, -2.846], [-4.718, 8.172, -2.178], [-3.145, 5.448, -2.178], [-1.573, 8.172, -2.178], [-1.573, 2.724, -2.178], [0.0, 5.448, -2.178], [0.0, 0.0, -2.178], [1.573, 2.724, -2.178], [-4.718, 8.172, -0.286], [-3.145, 5.448, -0.286], [-1.573, 8.172, -0.286], [-1.573, 2.724, -0.286], [0.0, 5.448, -0.286], [0.0, 0.0, -0.286], [1.573, 2.724, -0.286], [-6.291, 9.08, 0.286], [-4.718, 6.356, 0.286], [-3.145, 9.08, 0.286], [-3.145, 3.632, 0.286], [-1.573, 6.356, 0.286], [3.145, 3.632, 0.286], [0.0, 3.632, 0.286], [-6.291, 9.08, 2.252], [-4.718, 6.356, 2.252], [-3.145, 9.08, 2.252], [-3.145, 3.632, 2.252], [-1.573, 6.356, 2.252], [3.145, 3.632, 2.252], [0.0, 3.632, 2.252], [-4.718, 8.172, 2.919], [-3.145, 5.448, 2.919], [-1.573, 8.172, 2.919], [-1.573, 2.724, 2.919], [0.0, 5.448, 2.919], [0.0, 0.0, 2.919], [1.573, 2.724, 2.919], [-4.715, 8.177, 4.799], [-3.141, 5.449, 4.799], [-1.569, 8.173, 4.804], [-1.574, 2.726, 4.804], [0.002, 5.445, 4.812], [0.002, 0.004, 4.811], [1.57, 2.719, 4.802], [-6.285, 9.08, 5.409], [-4.711, 6.363, 5.382], [-3.144, 9.081, 5.388], [-3.143, 3.636, 5.4], [-1.574, 6.354, 5.392], [3.133, 3.633, 5.391], [0.0, 3.622, 5.403], [-4.695, 6.379, 7.322], [3.106, 3.633, 7.331], [-1.576, 6.356, 7.34], [-3.134, 9.084, 7.331], [-0.005, 3.606, 7.356], [-3.147, 3.646, 7.352], [-6.271, 9.073, 7.366], [0.0, 5.433, 7.988], [-1.541, 8.191, 7.981], [4.689, 2.743, 7.973], [-3.159, 5.465, 8.051], [-1.586, 2.707, 8.047], [-4.683, 8.175, 8.062], [1.563, 2.706, 8.084], [-0.006, 5.472, 9.843], [4.664, 2.752, 9.81], [-1.503, 8.178, 9.837], [-1.632, 2.712, 9.922], [-3.173, 5.49, 9.947], [-4.61, 8.206, 9.959], [1.525, 2.635, 9.975], [-1.559, 6.386, 10.374], [-3.177, 3.66, 10.441], [-3.009, 9.153, 10.455], [-6.296, 8.941, 10.483], [-0.051, 3.645, 10.502], [3.087, 3.587, 10.597], [-4.736, 6.419, 10.7], [-6.543, 7.28, 11.891], [-0.214, 3.961, 12.429], [2.864, 3.48, 12.592], [-1.534, 6.629, 12.611], [-3.003, 3.368, 12.735], [-4.257, 6.037, 12.992], [0.712, 1.515, 13.171], [-4.096, 8.959, 13.565], [-6.166, 6.738, 14.869], [0.305, 4.145, 15.168], [0.137, 6.994, 15.413], [1.916, 1.676, 15.619], [-2.615, 6.326, 15.701], [-0.923, 1.004, 15.802], [-3.916, 8.505, 17.218], [-2.272, 3.263, 17.051], [-0.348, 5.269, 17.671], [-6.712, 7.91, 17.591], [-5.131, 5.393, 18.058], [1.19, 2.696, 18.152], [-2.609, 5.997, 19.378], [3.699, 3.309, 19.387], [-1.043, 3.493, 19.865], [-2.597, 8.923, 19.836], [0.899, 5.564, 20.31], [-5.39, 8.302, 20.203], [-5.201, 4.991, 21.634], [1.117, 2.365, 21.583], [-1.668, 1.705, 22.039], [-3.286, 7.107, 21.969], [-1.758, 4.527, 22.715], [-3.209, 10.035, 22.446]]}, "structure_relaxed_in_r2scan": {"lattice_angstrom": [[4.718, 2.724, 0.0], [-7.864, 8.172, 0.0], [0.143, -3.835, 37.31]], "species": ["Sb", "Sb", "Ti", "Ti", "Sb", "Sb", "Sb", "Sb", "Ti", "Ti", "Sb", "N", "N", "N", "Ti", "Ga", "Ga", "Ga", "Ga", "N", "N", "N", "N", "N", "Ga", "N", "N", "Ga", "Ga", "Al", "Al", "Al", "Al", "Al", "Al", "Al", "N", "N", "N", "N", "N", "N", "N", "Ga", "Ga", "Ga", "Ga", "Ga", "Ga", "Ga", "N", "N", "N", "N", "N", "N", "N", "Al", "Al", "Al", "Al", "Al", "Al", "Al", "N", "N", "N", "N", "N", "N", "N", "Ga", "Ga", "Ga", "Ga", "Ga", "Ga", "Ga", "N", "N", "N", "N", "N", "N", "N", "Al", "Al", "Al", "Al", "Al", "Al", "Al", "N", "N", "N", "N", "N", "N", "N", "Ga", "Ga", "Ga", "Ga", "Ga", "Ga", "Ga", "N", "N", "N", "N", "N", "N", "N", "Al", "Al", "Al", "Al", "Al", "Al", "Al", "N", "N", "N", "N", "N", "N", "N", "Ti", "Ti", "Ti", "Sb", "Sb", "Ti", "Sb", "Sb", "Sb", "Sb", "Ti", "Ti", "Sb", "Sb", "Sb", "Sb", "Ti", "Ti", "Sb", "Sb", "Sb", "Sb", "Ti", "Ti", "Sb", "Sb", "Sb", "Sb", "Ti", "Ti", "Sb", "Sb"], "cartesian_positions_angstrom": [[2.379, 3.673, -13.568], [-4.116, 6.337, -13.292], [-2.395, 3.871, -13.216], [-4.1, 9.363, -13.133], [-6.96, 8.817, -12.794], [-0.292, 5.714, -12.696], [-0.177, 3.068, -11.108], [-1.973, 6.848, -10.648], [-6.096, 6.835, -11.066], [2.009, 4.724, -10.802], [-4.423, 9.653, -10.306], [3.01, 3.48, -9.847], [-3.233, 3.499, -9.795], [-4.82, 6.434, -9.809], [-3.958, 4.94, -10.745], [3.16, 3.658, -7.947], [-3.144, 3.628, -7.906], [-3.138, 9.114, -7.938], [-4.71, 6.384, -7.9], [-3.133, 5.457, -7.279], [-1.576, 8.192, -7.271], [-0.017, 5.43, -7.298], [1.574, 2.737, -7.295], [-4.682, 8.177, -7.212], [0.003, 3.624, -8.045], [-1.552, 2.737, -7.284], [4.765, 2.771, -7.295], [-6.206, 9.095, -7.961], [-1.562, 6.376, -7.986], [-4.706, 8.178, -5.347], [-3.136, 5.452, -5.386], [-1.571, 8.177, -5.378], [-1.559, 2.73, -5.392], [-0.005, 5.441, -5.396], [0.019, 0.017, -5.39], [1.572, 2.731, -5.394], [-6.282, 9.092, -4.799], [-4.711, 6.354, -4.798], [-3.133, 9.097, -4.8], [-3.144, 3.63, -4.818], [-1.568, 6.36, -4.806], [3.152, 3.635, -4.818], [0.005, 3.634, -4.804], [-6.291, 9.08, -2.846], [-4.718, 6.356, -2.846], [-3.145, 9.08, -2.846], [-3.145, 3.632, -2.846], [-1.573, 6.356, -2.846], [3.145, 3.632, -2.846], [0.0, 3.632, -2.846], [-4.718, 8.172, -2.178], [-3.145, 5.448, -2.178], [-1.573, 8.172, -2.178], [-1.573, 2.724, -2.178], [0.0, 5.448, -2.178], [0.0, 0.0, -2.178], [1.573, 2.724, -2.178], [-4.718, 8.172, -0.286], [-3.145, 5.448, -0.286], [-1.573, 8.172, -0.286], [-1.573, 2.724, -0.286], [0.0, 5.448, -0.286], [0.0, 0.0, -0.286], [1.573, 2.724, -0.286], [-6.291, 9.08, 0.286], [-4.718, 6.356, 0.286], [-3.145, 9.08, 0.286], [-3.145, 3.632, 0.286], [-1.573, 6.356, 0.286], [3.145, 3.632, 0.286], [0.0, 3.632, 0.286], [-6.291, 9.08, 2.252], [-4.718, 6.356, 2.252], [-3.145, 9.08, 2.252], [-3.145, 3.632, 2.252], [-1.573, 6.356, 2.252], [3.145, 3.632, 2.252], [0.0, 3.632, 2.252], [-4.718, 8.172, 2.919], [-3.145, 5.448, 2.919], [-1.573, 8.172, 2.919], [-1.573, 2.724, 2.919], [0.0, 5.448, 2.919], [0.0, 0.0, 2.919], [1.573, 2.724, 2.919], [-4.718, 8.174, 4.808], [-3.143, 5.445, 4.809], [-1.572, 8.169, 4.812], [-1.578, 2.721, 4.814], [0.0, 5.44, 4.822], [-0.003, 0.001, 4.821], [1.565, 2.716, 4.813], [-6.288, 9.077, 5.398], [-4.713, 6.358, 5.367], [-3.146, 9.078, 5.375], [-3.145, 3.631, 5.393], [-1.574, 6.35, 5.383], [3.129, 3.63, 5.382], [-0.005, 3.619, 5.398], [-4.698, 6.367, 7.318], [3.098, 3.628, 7.341], [-1.574, 6.348, 7.348], [-3.141, 9.075, 7.336], [-0.011, 3.6, 7.37], [-3.148, 3.632, 7.362], [-6.282, 9.066, 7.375], [-0.001, 5.427, 7.984], [-1.543, 8.182, 7.954], [4.681, 2.732, 7.948], [-3.157, 5.454, 8.021], [-1.59, 2.702, 8.042], [-4.693, 8.159, 8.025], [1.556, 2.701, 8.065], [-0.005, 5.47, 9.869], [4.657, 2.721, 9.813], [-1.537, 8.187, 9.833], [-1.636, 2.713, 9.951], [-3.163, 5.464, 9.933], [-4.638, 8.197, 9.947], [1.506, 2.623, 9.987], [-1.567, 6.389, 10.344], [-3.181, 3.656, 10.446], [-3.046, 9.12, 10.402], [-6.313, 8.93, 10.421], [-0.06, 3.644, 10.494], [3.085, 3.575, 10.562], [-4.733, 6.387, 10.647], [-6.601, 7.315, 11.943], [-0.101, 3.961, 12.446], [2.896, 3.435, 12.528], [-1.562, 6.628, 12.561], [-2.869, 3.387, 12.854], [-4.356, 6.172, 12.787], [0.747, 1.531, 13.163], [-4.114, 8.99, 13.538], [-6.122, 6.749, 14.89], [0.151, 4.169, 15.208], [0.164, 7.002, 15.366], [1.861, 1.676, 15.623], [-2.561, 6.326, 15.767], [-0.942, 0.942, 15.906], [-3.889, 8.552, 17.215], [-2.272, 3.235, 17.12], [-0.379, 5.323, 17.668], [-6.676, 7.944, 17.613], [-5.108, 5.457, 18.02], [1.203, 2.738, 18.149], [-2.608, 6.038, 19.376], [3.718, 3.364, 19.398], [-1.023, 3.54, 19.854], [-2.575, 8.98, 19.823], [0.911, 5.627, 20.271], [-5.374, 8.363, 20.207], [-5.184, 5.084, 21.594], [1.134, 2.429, 21.57], [-1.659, 1.783, 22.021], [-3.263, 7.202, 21.93], [-1.728, 4.642, 22.654], [-3.189, 10.129, 22.426]]}}], "notes_on_the_results": {"notes": ["the search could add or remove atoms at the chemical potentials given, as if from a reservoir, and the interface energy includes what that gained; had the two crystals been their only source, with pure elements left over or the alloy's proportions shifted, the same cells would give 1.60 J/m², or less if those elements reacted in turn"]}, "run_times": ["structure search with the learned potential PET-MAD, 6 runs (72 to 159 atoms): 413 to 883 s each on 16 vCPUs (AMD EPYC).", "r²SCAN relaxation in our DFT code, 2 runs (72 to 159 atoms): 275 to 943 s each on 16 vCPUs (AMD EPYC, Intel Xeon).", "r²SCAN single point in our DFT code (72 atoms): 224 s on 16 vCPUs (Intel Xeon).", "r²SCAN single point in our DFT code (159 atoms): 147 s on 16 vCPUs (Intel Xeon)."]}